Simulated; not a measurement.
{"formula": "Ca2NF", "space_group": "Fd-3m", "property": "point defect", "of": {"defect": "Mn on Ca's site"}, "method": {"name": "HSE06 supercell at one k-point, with the atoms held where r²SCAN left them after a search in PBEsol, and corrected for its size", "program": "VASP 6.6.1, with our DFT code for the band gap and the permittivities, and pydefect 0.10.1 for the correction", "known_error": "Twelve levels of V to Ni in five semiconductors, none an oxide or halide, lay 0.2 eV too near the valence band on average and up to 0.75."}, "notes": ["Only the nearest neighbours are listed, so longer bonds may be left out.", "The remaining notes are on the crystal's structure and ground state.", "The gap in r²SCAN is typically 20 to 30% too narrow, by our tests."], "caution": "Some of these results are doubtful; see the notes after them.", "structure": {"origin_choice": 2, "cell": {"a": 9.93}, "sites": [["Ca", "32e", 0.2396, 0.2396, 0.2396], ["N", "16c", 0, 0, 0], ["F", "16d", 0.5, 0.5, 0.5]], "relaxed_in": "r²SCAN", "starting_structure": "a calculated one from the Open Quantum Materials Database"}, "values": {"host_band_gap_eV": 3.0, "stable_charges": [2, 0, -1, -2], "transition_levels": [{"charges": "+2/0", "above_valence_band_eV": 1.13, "below_conduction_band_eV": 1.86}, {"charges": "0/-1", "above_valence_band_eV": 1.87, "below_conduction_band_eV": 1.13}, {"charges": "-1/-2", "above_valence_band_eV": 2.38, "below_conduction_band_eV": 0.61}]}, "ground_state": {"method": "r²SCAN", "program": "our DFT code", "energy_above_hull_meV_per_atom": 0, "magnetic_order": "none"}, "notes_on_the_results": {"notes": ["Charges from +3 to −3 were calculated, in a supercell of 64 atoms whose images lie 9.9 Å apart. There, at one mean-value k-point, away from Γ, VASP relaxed 45 defect structures with PBEsol, and then, with r²SCAN, the best at each charge that the defect held. A relaxation stops, often at its first step in the second functional, once it is predicted to gain under 4 meV more in the first or 8 meV in the second, and that gain is counted. One that runs out of steps may have up to 50 meV left. The size correction (after Kumagai and Oba) uses a static permittivity of 17.0.", "VASP then ran HSE06 on seven of the defect's structures and on the perfect cell, with the atoms held. Those are the states that were stable in r²SCAN or might become so, with any other spin that lay lowest in PBEsol but that neither of the two could hold, and the hybrid hasn't tested any other charge. The valence-band top is the perfect cell's highest level, moved by r²SCAN's step from its k-point to the true top, and the gap of 3.0 eV is HSE06's by our DFT code.", "As the Fermi level rises through the gap, the defect's charge goes from +2 to 0, then −1, then −2. (+2/0) lies 1.13 eV above the valence-band top and 1.86 eV below the conduction-band bottom. It takes more than one electron at once (negative U), and there the charge +1 lies 0.23 eV higher. (0/−1) lies 1.87 eV above the valence-band top and 1.13 eV below the conduction-band bottom. (−1/−2) lies 2.38 eV above the valence-band top and 0.61 eV below the conduction-band bottom.", "Counting from the valence-band top, the study from r²SCAN's energies, in the same gap, has (+3/+2) at 0.01 eV; (+2/+1) at 1.30 eV; (+1/0) at 1.65 eV; (0/−1) at 1.83 eV; (−1/−2) at 2.45 eV; (−2/−3) at 2.92 eV.", "At a charge of +2, with three unpaired electrons and 92% of the atoms' spin on one Mn, it has 3 N at 1.79 Å, where Ca had 3 N at 2.38 Å and 3 F at 2.59 Å (of which 3 F are now 3.34 Å away), and lies 0.7 Å off the site. At a charge of 0, with five unpaired electrons and 96% of the atoms' spin on one Mn, it has 3 N at 2.07 Å, where Ca had 3 N at 2.38 Å and 3 F at 2.59 Å (of which 3 F are now 3.22 Å away), and lies 0.5 Å off the site. At a charge of −1, with four unpaired electrons and 96% of the atoms' spin on one Mn, it has 3 N at 2.06 to 2.16 Å, where Ca had 3 N at 2.38 Å and 3 F at 2.59 Å (of which 3 F are now 3.28 to 4.17 Å away), and lies 0.5 Å off the site, and one F atom has moved 2.1 Å away from the defect's site. At a charge of −2, with five unpaired electrons and 96% of the atoms' spin on one Mn, it has 3 N at 2.16 Å, where Ca had 3 N at 2.38 Å and 3 F at 2.59 Å (of which 3 F are now 4.08 Å away), and lies 0.3 Å off the site, and 3 F atoms have moved 1.9 Å away from the defect's site.", "At a charge of +3 and −3 at least one starting structure didn't settle, or rearranged the whole cell, and is left out. Where Mn has a partly filled d or f shell, its levels are less sure, since its structures and spins come from semilocal functionals, and a hybrid too can misplace such a shell.", "In r²SCAN another spin lay about as low at a charge of +1 and 0. The hybrid may not have been run with that spin, so such a charge may be more stable than it seems here.", "HSE06 often makes so wide a gap too narrow, by a few tenths of an eV or, in the widest, by over 2 eV, so levels may lie further from one edge or both than is given, and one just inside the true gap may be missed.", "Another form of this crystal is 4 meV per atom lower, so this one may be unstable to a distortion that this supercell can't hold."]}, "run_times": {"this_property": ["Our DFT code, r²SCAN single point (16 atoms, 4×4×4 k-mesh): 9 s on 4 vCPUs (AMD EPYC).", "Our DFT code, HSE06 single point (16 atoms, 4×4×4 k-mesh): 20 s on 16 vCPUs (AMD EPYC).", "Our DFT code, r²SCAN single point with band energies (16 atoms, 4×4×4 k-mesh, bands at 4 k-points): 9 s on 4 vCPUs (AMD EPYC).", "Our DFT code, r²SCAN DFPT Γ-point phonons, permittivity and Born charges with their ground state (16 atoms, 4×4×4 k-mesh, further k-points of its own for the field's response): 19 s on 16 vCPUs (AMD EPYC).", "pydefect, finite-size charge corrections, 52 runs: 2 to 3 s each on 4 vCPUs, summing to 1.9 min.", "Its runs, timed or not, include those on the perfect crystal, and the semilocal search for the defect's structures."]}}